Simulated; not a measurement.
{"formula": "La5Pt2N2", "space_group": "Ima2", "property": "orbital make-up of the electronic states", "method": {"name": "r²SCAN+rVV10, with Löwdin's projections of the states", "program": "our DFT code", "known_error": "In our tests on 61 crystals, our DFT code and VASP agreed within 0.05 eV on a centre and 1 point on a share nine times in ten, but another choice of orbitals often changes a share by 10 to 60% of itself, and typically moves a centre by 0.1 eV, or by 0.3 for an early metal's d and 0.7 for a metal's p."}, "notes": ["Our DFT code projects the states on free atoms' orbitals, made orthogonal by Löwdin's method, and our own script averages over energy, so counts and shares are approximate.", "A shell's centre is the mean energy of the middle 80% of its filled states, over all its element's atoms, and its marks are the means around their 10% and 90% points. Its count includes its share of the bonds, so a formally empty shell has one too.", "What a shell has below the lowest energy that is counted, as in the 2s bands of N, O and F, is left out, so its count can be short.", "Energies are from the Fermi level, and states are counted down to −12 eV. A shell may have gaps between its marks, so its centre is a mean and needn't be a level. Weight in a distant band can pull a mark far out, and the centre too.", "Densities of states are of both spins, and are converged to about 5%, except beside narrow peaks and in dips. Those at the Fermi level are averaged over about 0.1 eV, so beside a steep edge they take in its tail.", "The rest of the states lies in shells that aren't named, such as most elements' outer s, or in no orbital, as between the atoms. Most metals' empty p shells aren't projected on, so their neighbours' counts and shares take in part of that weight.", "The d shell of La is wide enough to take in part of the neighbours' states, so its weight in the filled states and at the Fermi level can be too high.", "The f shell of La is empty in the free atom, so its count is mixed in from other states, and its weight in the filled states and at the Fermi level depends much on the projection.", "These states are calculated without spin–orbit coupling, which would split Pt 5d."], "values": {"filled_shells": {"La 5d": {"electrons_per_atom": 1.8, "centre_eV": -2.42, "lower_mark_eV": -4.0, "upper_mark_eV": -0.2}, "La 4f": {"electrons_per_atom": 0.2, "centre_eV": -2.38, "lower_mark_eV": -3.6, "upper_mark_eV": -0.3}, "Pt 5d": {"electrons_per_atom": 8.9, "centre_eV": -3.3, "lower_mark_eV": -3.9, "upper_mark_eV": -2.7}, "N 2p": {"electrons_per_atom": 3.9, "centre_eV": -2.79, "lower_mark_eV": -3.8, "upper_mark_eV": -1.9}}, "states_at_the_fermi_level_per_eV_per_atom": 0.64, "mean_states_per_eV_per_atom_in_ranges_from_the_fermi_level": {"−1.5 to 0 eV": 0.37, "−0.3 to 0 eV": 0.64, "0 to 0.3 eV": 0.58, "0 to 1.5 eV": 0.73}, "shares_at_the_fermi_level_percent": {"La 5d": 64, "La 4f": 5, "Pt 5d": 5, "N 2p": 3, "the rest": 23}, "states_at_the_fermi_level_per_eV_per_atom_of_its_element": {"La 5d": 0.74, "La 4f": 0.062, "Pt 5d": 0.14, "N 2p": 0.083}}, "structure": {"cell": {"a": 18.089, "b": 7.232, "c": 6.969}, "sites": [["La", "4b", 0.25, 0.1223, 0], ["La", "8c", 0.0194, 0.2458, 0.1674], ["La", "8c", 0.1417, 0.5796, 0.9385], ["Pt", "8c", 0.1015, 0.5289, 0.4021], ["N", "4a", 0, 0, 0.4163], ["N", "4b", 0.25, 0.0768, 0.3525]], "relaxed_in": "r²SCAN+rVV10", "starting_structure": "a calculated one from the Alexandria database"}, "ground_state": {"method": "r²SCAN+rVV10", "program": "our DFT code", "energy_above_hull_meV_per_atom": 86, "magnetic_order": "none"}, "notes_on_the_results": {"notes": ["Within 1.5 eV of the Fermi level the density of states, per eV and atom and averaged over about 0.1 eV, is highest (1.03) at +1.30 eV. Unaveraged, it is under 0.002, as in a gap or a very light band, from about −1.47 to −1.27 eV."]}, "run_times": {"this_property": ["Our DFT code, r²SCAN+rVV10 single point with density of states (18 atoms, 6×6×6 k-mesh, 10×10×10 k-mesh for the density of states): 3.5 min on 16 vCPUs (AMD EPYC)."]}}